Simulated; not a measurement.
{"formula": "La4CoCu3", "space_group": "Pmm2", "property": "magnetic ground state among collinear orders", "method": {"name": "r²SCAN", "program": "dft", "known_error": "On metals of V to Ni other than oxides and halides in our tests, it told rightly whether a magnet has a net moment or is an antiferromagnet in 82 of 96, made strong magnets' net moments 14% too large on average, and gave moments to 13 of 22 that have no magnetic order. Its competing phases and elements may have used one too. Put on one zero, their energies agreed within 0.13 meV per atom in nine of ten, but about one magnetic run in fifty ended in another state."}, "notes": ["The moments are spins alone, and a site's is that within a sphere whose radius is about 0.4 of its atom's shortest bond.", "A label such as La1 counts that element's sites, in the structure's order.", "Moments that are too large can reverse the polarisation's sign, as they do in iron.", "r²SCAN puts the magnetic metals Cr, Fe and Co too low in energy beside many of their compounds, so one that has been made can seem unstable, most of all where that element is among its competing phases.", "In our tests r²SCAN made most magnetic metals' net moments too large, a few by over half. A weak moment can be several times too large, and even a large one may not be real."], "caution": "Some of these results are doubtful; see the notes after them.", "values": {"magnetic_order": "ferrimagnetic", "kind_of_order_is_decided_in_this_method": true, "net_moment_μB_per_formula_unit": 0.35, "magnetisation_T": 0.021, "site_moments_μB": {"La1": [0.09, -0.09], "La2": 0.06, "La3": [0.11, 0.0], "Co": [1.39, -1.39]}, "spin_polarisation_at_fermi_level_percent": -3, "list_of_orders": [{"order": "parallel spins on Co", "energy_meV_per_magnetic_atom": 0}, {"order": "spins opposed in none of the Co–Co pairs at 3.95 Å, all at 4.58 Å and all at 10.81 Å", "energy_meV_per_magnetic_atom": 0.2}, {"order": "the ground state's order (spins opposed in none of the Co–Co pairs at 3.95 Å, all at 4.58 Å and none at 10.81 Å)", "energy_meV_per_magnetic_atom": 0.8}, {"order": "spins opposed in none of the Co–Co pairs at 3.95 Å, none at 4.58 Å and all at 10.81 Å", "energy_meV_per_magnetic_atom": 4.3}, {"order": "spins opposed in all of the Co–Co pairs at 3.95 Å, none at 4.58 Å and none at 10.81 Å", "energy_meV_per_magnetic_atom": 26}]}, "structure": {"cell": {"a": 3.929, "b": 4.6, "c": 10.832}, "sites": [["La", "1a", 0, 0, 0], ["La", "1b", 0, 0.5, 0.29], ["La", "1c", 0.5, 0, 0.5214], ["La", "1d", 0.5, 0.5, 0.7904], ["Co", "1a", 0, 0, 0.7297], ["Cu", "1b", 0, 0.5, 0.5874], ["Cu", "1c", 0.5, 0, 0.2098], ["Cu", "1d", 0.5, 0.5, 0.0859]], "relaxed_in": "r²SCAN", "starting_structure": "a calculated one from the Alexandria database"}, "ground_state": {"method": "r²SCAN", "program": "dft", "energy_above_hull_meV_per_atom": 55}, "notes_on_the_results": {"notes": ["By their coarse meshes of k-points, the list's energies can be several meV off.", "The polarisation is averaged over about 0.1 eV, and is negative since it favours the minority spin.", "Spins are parallel out to 3.93 Å, and opposed in all of the Co–Co pairs at 4.60 Å and in all at 6.05 Å.", "This is the lowest state found from ten collinear starts. The list's distances and energies, per Co, are from rougher runs with fewer k-points, on the structure relaxed from parallel spins. With the two compared states relaxed and with the full k-points, this state lies 13.8 meV per Co below the state whose large Co spins are parallel. The list leaves out further states, from +14.0 up.", "This order ends lower than in the list, after a relaxation that shifts atoms by up to 0.07 Å."]}}